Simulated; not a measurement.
{"formula": "CaRu2GeAs", "space_group": "I4mm", "property": "Mössbauer parameters", "of": {"nucleus": "99Ru"}, "method": {"name": "r²SCAN", "program": "dft", "known_error": "In our tests its isomer shifts missed 11 measured ones by 0.06 mm/s on average, of a range of 1.9."}, "notes": ["The parameters are for atoms at rest. Velocities are for the γ ray of 89.4 keV. The coupling is eQVzz, for the excited level's tabulated quadrupole moment Q of +231 mb (Stone, IAEA, INDC(NDS)-0833, 2021).", "The isomer shift is against Ru metal, from the density at the nucleus by a straight line that is fitted to the measured shifts of 11 sites. Four of those are complex ions, which we calculated in salts of our own choice. We haven't compared this nucleus's calculated couplings with measured ones."], "values": {"sites": {"Ru": {"isomer_shift_mm_per_s": -0.54, "quadrupole_coupling_mm_per_s": 0.29, "Vzz_1e21_V_per_m2": 3.72, "asymmetry": 0.22, "Vzz_axis": "along c"}}}, "structure": {"cell": {"a": 4.22, "c": 10.097}, "sites": [["Ca", "2a", 0, 0, 0], ["Ru", "4b", 0, 0.5, 0.2489], ["Ge", "2a", 0, 0, 0.3672], ["As", "2a", 0, 0, 0.6337]], "relaxed_in": "r²SCAN", "starting_structure": "a calculated one from the Open Quantum Materials Database"}, "ground_state": {"method": "r²SCAN", "program": "dft", "energy_above_hull_meV_per_atom": 0, "magnetic_order": "none"}, "notes_on_the_results": {"notes": ["By Löwdin's projections, Ru's d orbitals hold 7.57 electrons, and dxy + dx²−y² − (dxz + dyz)/2 − dz² is −0.22, with z along the axis of Vzz. These counts move charge from anions to cations, so they compare only between sites with like neighbours, and to about 0.03 electron. A positive imbalance makes Vzz more positive, but uneven p orbitals, which aren't counted, often outweigh it."]}, "run_times": {"this_property": ["r²SCAN single point with electric field gradients, 2 runs (5 atoms): 25 s (2,025 k-points) and 43 s (4,608 k-points) on 4 vCPUs (AMD EPYC).", "r²SCAN single point (5 atoms, 972 k-points): 20 s on 4 vCPUs (AMD EPYC).", "Together these used 5.9 vCPU-minutes."]}}